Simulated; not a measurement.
{"formula": "YZn8", "space_group": "I4/mmm", "property": "plasma frequency and Fermi velocity", "method": {"name": "r²SCAN", "program": "The DFT code and BoltzTraP2 26.3.1", "known_error": "In our tests on 28 metals, its plasma frequencies missed the measured ones by 13% in the median and were mostly too high, most of all in the magnets Fe and FeSn, at 1.7 and 2.6 times the measured."}, "notes": ["BoltzTraP2 interpolated the bands from 938 irreducible k-points. The sums over the Fermi surface are at 300 K, without spin–orbit coupling. The plasma frequency is Drude's, unscreened. All electrons are taken to have one mean free path λ, which isn't calculated. Correlations that make electrons heavier are left out."], "structure": {"cell": {"a": 8.405, "c": 4.107}, "sites": [["Y", "2a", 0, 0, 0], ["Zn", "8h", 0.3179, 0.3179, 0], ["Zn", "8i", 0.3473, 0, 0]], "relaxed_in": "r²SCAN", "starting_structure": "a calculated one from the Alexandria database"}, "values": {"plasma_frequency_eV": 5.52, "rms_fermi_velocity_1e5_m_per_s": 8.45, "resistivity_times_mean_free_path_1e-16_ohm_m2": 15.4, "lowest_plasma_frequency_eV": 4.78, "highest_plasma_frequency_eV": 6.76, "resistivity_times_mean_free_path_along_best_axis_1e-16_ohm_m2": 11.1, "resistivity_times_mean_free_path_along_worst_axis_1e-16_ohm_m2": 19.2}, "ground_state": {"method": "r²SCAN", "program": "dft", "energy_above_hull_meV_per_atom": 173, "magnetic_order": "none"}, "notes_on_the_results": {"notes": ["The plasma frequency is 4.78 eV in the ab plane and 6.76 along c, with a root mean square of 5.52. On their own k-mesh, these sums have 0.26 states per eV and atom at the Fermi level.", "The resistivity times λ is 19.2 × 10⁻¹⁶ Ω m² in the ab plane and 11.1 along c, with a harmonic mean of 15.4."]}, "run_times": {"this_property": ["r²SCAN single point with band energies (9 atoms, 320 k-points, bands at 78 k-points): 8 s on 4 vCPUs (AMD EPYC).", "r²SCAN single point with band energies, 6 runs (9 atoms, 320 k-points): from 12 s (bands at 150 k-points) to 22 s (bands at 357 k-points) on 16 vCPUs, summing to 96 s.", "BoltzTraP2, band interpolation and Boltzmann transport, 4 runs (9 atoms, 6 bands): from 12 s (78 irreducible k-points) to 15 s (938 irreducible k-points) on 4 vCPUs (Intel Xeon), summing to 52 s.", "Together these used 30 vCPU-minutes."]}}